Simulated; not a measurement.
{"formula": "In3TeCl7", "space_group": "Cm", "property": "band gap", "method": {"name": "HSE06, without phonons or spin–orbit coupling, but for the values that name the coupling", "program": "dft", "known_error": "In our tests on 31 oxides and halides of Zn, Cd, Ga, In, Ge, Sn or Sb, HSE06's gap was nearly always narrower than the measured one, by 0.55 eV on average."}, "notes": ["The change that spin–orbit coupling makes to the gap is from HSE06 made self-consistent with it."], "structure": {"cell": {"a": 13.206, "b": 7.62, "c": 8.916, "beta": 136.37}, "sites": [["In", "2a", 0, 0, 0], ["In", "4b", 0.2378, 0.239, 0.9931], ["Te", "2a", 0.3052, 0, 0.2936], ["Cl", "2a", 0.1934, 0, 0.7456], ["Cl", "2a", 0.7104, 0, 0.7557], ["Cl", "2a", 0.7634, 0, 0.1951], ["Cl", "4b", 0.459, 0.2661, 0.7517], ["Cl", "4b", 0.5061, 0.2591, 0.2029]], "relaxed_in": "r²SCAN+rVV10", "starting_structure": "a calculated one from the Alexandria database"}, "values": {"band_gap_eV": 3.05, "gap_type": "direct", "valence_top_at": "Γ", "conduction_bottom_at": "Γ", "least_direct_gap_eV": 3.05, "band_gap_with_spin_orbit_eV": 2.91, "gap_type_with_spin_orbit": "indirect, but nearly direct", "least_direct_gap_with_spin_orbit_eV": 2.93}, "ground_state": {"method": "r²SCAN+rVV10", "program": "dft", "energy_above_hull_meV_per_atom": 37, "band_gap_eV": 2.55, "band_gap_with_spin_orbit_eV": 2.43, "magnetic_order": "none"}, "run_times": {"this_property": ["HSE06 single point (11 atoms, 32 k-points): 24 s on 16 vCPUs (Intel Xeon).", "HSE06 single point with band energies (11 atoms, 16 k-points, bands at 1 k-point): 17 s on 16 vCPUs (Intel Xeon).", "HSE06+SOC single point with band energies (11 atoms, 16 k-points, bands at 1 k-point): 97 s on 16 vCPUs (Intel Xeon).", "Together these used 37 vCPU-minutes."]}}